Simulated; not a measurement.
{"reaction": "RuCp(allyl)(CO) + NH3 → Ru(allyl)(NH2)(CO) + CpH", "what": "Exchange of Cp in (allyl)(carbonyl)(cyclopentadienyl)ruthenium with NH3, in the gas", "ligands": {"Cp": "cyclopentadienyl", "allyl": "allyl", "CO": "carbonyl", "NH2": "amido"}, "about": "Each species is calculated as one uncharged molecule in vacuum, in its lowest form found, whatever its form in a real solid, liquid or vapour. Molecules are chosen to fill series, and some have never been made.", "method": {"program": "The DFT code, in Gaussian basis sets, with all electrons and scalar relativity (X2C).", "structures": "Shapes, conformers and spins were searched with the learned potential OrbMol-v2. The lowest few of each spin were then relaxed in PBE0-D3(BJ), which also gave the harmonic vibrations. That used x2c-TZVPPall on C and H, and the energies' basis on other atoms.", "energies": "Single points on those structures, each with a search for lower electronic states, in x2c-TZVPPall (quadruple zeta from K on) with added diffuse functions, and with no counterpoise correction. Open shells are unrestricted, and so is a singlet where that lowers it. Each species has the spin that is lowest in ωB97M-V, which is the main method. ωB97M(2) is a double hybrid. Its second-order term can fail badly for a partly filled d shell, above all in the first row.", "CCSD(T)": "On restricted Hartree–Fock orbitals, in x2c-TZVPPall, plus MP2's change on going to x2c-QZVPPall with added diffuse functions. Hf to Hg instead have cc-pwCVTZ-PP and cc-pwCVQZ-PP, with core potentials. The valence is correlated, with any shells just under it, and the rest is frozen. It isn't extrapolated to a complete basis.", "thermal_terms": "An ideal gas at 1 bar, of rigid rotors with PBE0-D3(BJ)'s unscaled harmonic vibrations. The entropy of modes under about 100 cm⁻¹ is damped by Grimme's formula. Only one conformer counts, so entropies and free energies of floppy molecules are rough. All the methods share these terms, and the spin–orbit shift.", "charges_and_bond_orders": "Intrinsic charges and spin populations come from the DFT code's own form of intrinsic atomic orbitals, and bond orders are Wiberg–Mayer indices in similar orbitals.", "spin_orbit_coupling": "Its shift is that of self-consistent two-component PBE0, in a triple-zeta basis with spin–orbit core potentials on heavy atoms. A light degenerate radical has its first-order lowering instead, and a free F, Cl or Br atom has its hydride's shift plus that lowering (an atom's from the DFT code's built-in PBE atom)."}, "check_against_measurements": "This reaction counts as unchecked, as the check had too few cases like it. On 30 measured exchange enthalpies (nearly all the mean, per ligand, of replacing all of a centre's halides, methyls or hydrides with HF or water), ωB97M-V is off by a mean of 5 kJ/mol (11%), and passes the marks that were set beforehand.", "check_of_the_search": "Of 139 random reactions that were searched again, with 2.5 times the effort and other random starts, 0 of 263 species and 2 of 32 saddles came out over 4 kJ/mol lower. The largest fall in a barrier was 41 kJ/mol (13%). The reaction enthalpies moved by a mean of 0.1 kJ/mol (0.04%). That leaves out 1 whose repeat hadn't ended.", "products_less_reactants": {"enthalpy_at_298_K_kJ_per_mol": {"ωB97M-V": 230.0, "PBE0-D3(BJ)": 216.0, "r²SCAN-D4": 202.0, "ωB97M(2)": 250.9, "CCSD(T)": 232.3}, "agreement": "The 5 values agree on its sign. They span 49 kJ/mol, or 21% of ωB97M-V's.", "its_parts_kJ_per_mol": {"ωB97M-V electronic energy": 236.4, "spin–orbit shift": -0.2, "PBE0-D3(BJ) zero-point energy": -4.3, "heating to 298 K": -2.0}, "PBE0-D3(BJ)_entropy_at_298_K_J_per_mol_K": 40, "ωB97M-V_Gibbs_energy_at_1_bar_kJ_per_mol": {"298 K": 218, "500 K": 209, "700 K": 200}, "D3(BJ)_dispersion's_part_of_PBE0's_value_kJ_per_mol": 9.6}, "barrier": {"path": "One step, in the reactant's spin, in which one molecule of the co-reactant binds to the centre, and passes a hydrogen to the leaving ligand's donor atom. No other mechanism was searched, and one may be faster. Any complex of the two reactants isn't calculated here. Where a Lewis acid meets a base such as NH3 or H2O, the barrier from their complex can be higher by 100 kJ/mol or more.", "search": "It's the lowest found in 24 tries with the learned potential OrbMol-v2, refined in PBE0-D3(BJ). Only the potential's own saddle, which lies close by, was followed downhill to both sides.", "check_against_measurements": "This kind of step is unchecked, as the check had no such case. A check on 9 measured activation energies (of β-hydride elimination from alkyls of B, Al and Ga, and of the decay of SiH4, Si2H6 and GeH4) missed its marks, as only 5 gave a saddle in PBE0. With ωB97M-V added for such saddles, 9 of the same cases give one, and ωB97M-V is off by a mean of 10 kJ/mol (6.3%), and most on Si2H6, whose saddle lies under its products. Its changes between like molecules are 83% off, and too few are clear for a verdict.", "notes": ["In enthalpy the saddle lies below the separate products, so parting those takes more than this barrier."], "from_the_separate_reactants_to_the_saddle_without_tunnelling": {"enthalpy_at_298_K_kJ_per_mol": {"ωB97M-V": 196.3, "PBE0-D3(BJ)": 167.0, "r²SCAN-D4": 141.7, "ωB97M(2)": 194.2, "CCSD(T)": 188.2}, "agreement": "The 5 values agree on its sign. They span 55 kJ/mol, or 28% of ωB97M-V's.", "its_parts_kJ_per_mol": {"ωB97M-V electronic energy": 206.8, "spin–orbit shift": -0.1, "PBE0-D3(BJ) zero-point energy": -5.6, "heating to 298 K": -4.7}, "PBE0-D3(BJ)_entropy_at_298_K_J_per_mol_K": -152, "ωB97M-V_Gibbs_energy_at_1_bar_kJ_per_mol": {"298 K": 242, "500 K": 273, "700 K": 303}, "D3(BJ)_dispersion's_part_of_PBE0's_value_kJ_per_mol": -13.7}, "saddle_in_PBE0-D3(BJ)": {"imaginary_wavenumber_cm⁻¹": 930, "breaking": [{"bond": "N–H", "length_Å": 1.468, "order": 0.32}, {"bond": "Ru–C", "length_Å": 3.002, "order": 0.03}], "forming": [{"bond": "C–H", "length_Å": 1.258, "order": 0.55}, {"bond": "Ru–N", "length_Å": 2.083, "order": 0.52}], "moving_hydrogen's_intrinsic_charge_e": 0.24, "centre's_intrinsic_charge_e": 0.77, "atoms_Å": "Ru 0.000 0.000 0.000; C -0.379 2.376 -1.796; C 0.028 2.308 -0.372; C -1.056 1.871 0.413; C -2.128 1.555 -0.509; C -1.751 1.921 -1.775; H -0.090 3.227 -2.406; H 0.913 2.787 0.023; H -1.176 2.009 1.476; H -3.092 1.154 -0.229; H -2.368 1.810 -2.658; C -0.429 -2.125 -0.153; C -0.417 -1.762 1.207; C -1.268 -0.750 1.675; H -1.373 -2.119 -0.694; H 0.312 -2.821 -0.523; H 0.407 -2.093 1.831; H -2.267 -0.662 1.261; H -1.154 -0.390 2.689; C 1.568 0.067 0.839; O 2.594 0.145 1.361; N 0.848 0.089 -1.900; H 0.221 1.369 -2.252; H 1.843 0.282 -1.907; H 0.726 -0.754 -2.451"}}, "rates": {"method": "Transition-state theory for this one path, with no tunnelling or recrossing, for a free precursor molecule in 100 Pa of the co-reactant. It's capped where the step or its reverse would outrun the collisions of hard spheres 5 Å across. Where the two bind by over about 90 kJ/mol, most of the precursor can be held as their complex, and reacts more slowly than this. It's the forward rate alone, in the high-pressure limit, so a small molecule at a reactor's pressure can be far slower, and a surface far faster. The rates aren't checked against measurements, and an error of 10 kJ/mol changes one 8-fold at 300 °C. The methods share their entropies, whose error can be tenfold too, and isn't in the spread.", "200 °C": {"log10_of_the_rate_per_s": {"ωB97M-V": -19.7, "PBE0-D3(BJ)": -16.4, "r²SCAN-D4": -13.6, "ωB97M(2)": -19.4, "CCSD(T)": -18.8}, "spread_across_methods_in_powers_of_ten": 6.0, "in_ωB97M-V": {"set_by": "the saddle", "ΔH_kJ_per_mol": 197, "log10_of_the_prefactor_of_exp(−ΔH/RT)_per_s": 2.1}}, "300 °C": {"log10_of_the_rate_per_s": {"ωB97M-V": -15.8, "PBE0-D3(BJ)": -13.1, "r²SCAN-D4": -10.8, "ωB97M(2)": -15.6, "CCSD(T)": -15.1}, "spread_across_methods_in_powers_of_ten": 5.0, "in_ωB97M-V": {"set_by": "the saddle", "ΔH_kJ_per_mol": 198, "log10_of_the_prefactor_of_exp(−ΔH/RT)_per_s": 2.2}}, "400 °C": {"log10_of_the_rate_per_s": {"ωB97M-V": -13.1, "PBE0-D3(BJ)": -10.8, "r²SCAN-D4": -8.8, "ωB97M(2)": -12.9, "CCSD(T)": -12.4}, "spread_across_methods_in_powers_of_ten": 4.2, "in_ωB97M-V": {"set_by": "the saddle", "ΔH_kJ_per_mol": 199, "log10_of_the_prefactor_of_exp(−ΔH/RT)_per_s": 2.3}}}, "species": [{"species": "RuCp(allyl)(CO)", "name": "(allyl)(carbonyl)(cyclopentadienyl)ruthenium", "formula": "C9H10ORu", "spin": "singlet", "spins_tried": ["singlet", "triplet", "quintet"], "starts_relaxed": {"by the learned potential": 62, "by DFT, until clearly higher": 8}, "in_PBE0-D3(BJ)": {"bonds_to_the_centre": [{"ligand": "Cp", "count": 1, "binds": "by 5 of its 5 possible donor atoms", "distances_Å": {"Ru–C": [2.209, 2.21, 2.235, 2.236, 2.246]}, "sum_of_those_bonds'_orders": 1.33, "ligand's_intrinsic_charge_e": -0.29}, {"ligand": "allyl", "count": 1, "binds": "by 3 of its 3 possible donor atoms", "distances_Å": {"Ru–C": [2.112, 2.191, 2.192]}, "sum_of_those_bonds'_orders": 1.42, "ligand's_intrinsic_charge_e": -0.25}, {"ligand": "CO", "count": 1, "distances_Å": {"Ru–C": 1.845}, "bond_order": 1.12, "relaxed_force_constant_N_per_m": 350, "ligand's_intrinsic_charge_e": -0.11}], "angles_degrees": {"C–Ru–Cp": [128], "C–Ru–allyl": [92], "Cp–Ru–allyl": [141]}, "centre's_charge_e": {"intrinsic": 0.64, "Bader": 0.7}, "dipole_moment_D": 2.67, "highest_filled_level_eV": -6.33, "orbital_gap_eV": 5.99, "zero_point_energy_kJ_per_mol": 434.1, "entropy_at_298_K_J_per_mol_K": 415, "strongest_harmonic_infrared_bands_[cm⁻¹,km/mol]": [[552, 40], [640, 26], [825, 51], [2061, 918], [3148, 23]], "atoms_Å": "Ru 0.000 0.000 0.000; C -0.238 1.186 -1.881; C 0.376 1.987 -0.890; C -0.548 2.131 0.196; C -1.723 1.416 -0.136; C -1.534 0.827 -1.417; H 0.202 0.897 -2.822; H 1.357 2.430 -0.952; H -0.385 2.699 1.097; H -2.605 1.331 0.479; H -2.256 0.231 -1.952; C -0.826 -1.677 1.143; C -0.571 -2.023 -0.205; C 0.744 -1.933 -0.718; H -0.138 -1.984 1.920; H -1.858 -1.603 1.464; H -1.404 -2.124 -0.894; H 1.583 -2.264 -0.118; H 0.884 -2.050 -1.786; C 1.399 -0.056 1.201; O 2.270 -0.061 1.950"}}, {"species": "NH3", "name": "ammonia", "formula": "H3N", "smiles": "N", "spin": "singlet"}, {"species": "Ru(allyl)(NH2)(CO)", "name": "(allyl)(amido)(carbonyl)ruthenium", "formula": "C4H7NORu", "spin": "singlet", "spins_tried": ["singlet", "triplet", "quintet"], "starts_relaxed": {"by the learned potential": 62, "by DFT, until clearly higher": 8}, "in_PBE0-D3(BJ)": {"bonds_to_the_centre": [{"ligand": "allyl", "count": 1, "binds": "by 3 of its 3 possible donor atoms", "distances_Å": {"Ru–C": [2.127, 2.127, 2.176]}, "sum_of_those_bonds'_orders": 1.47, "ligand's_intrinsic_charge_e": -0.25}, {"ligand": "NH2", "count": 1, "distances_Å": {"Ru–N": 1.912}, "bond_order": 0.84, "relaxed_force_constant_N_per_m": 347, "ligand's_intrinsic_charge_e": -0.34}, {"ligand": "CO", "count": 1, "distances_Å": {"Ru–C": 1.776}, "bond_order": 1.46, "relaxed_force_constant_N_per_m": 451, "ligand's_intrinsic_charge_e": -0.03}], "angles_degrees": {"C–Ru–N": [97], "C–Ru–allyl": [98], "N–Ru–allyl": [166]}, "centre's_charge_e": {"intrinsic": 0.62, "Bader": 0.84}, "dipole_moment_D": 2.53, "highest_filled_level_eV": -6.12, "orbital_gap_eV": 4.59, "zero_point_energy_kJ_per_mol": 276.7, "entropy_at_298_K_J_per_mol_K": 374, "strongest_harmonic_infrared_bands_[cm⁻¹,km/mol]": [[396, 37], [538, 42], [611, 48], [644, 64], [2049, 856]], "atoms_Å": "Ru 0.000 0.000 0.000; C -1.705 0.671 1.082; C -0.660 1.582 1.340; C 0.590 1.069 1.742; H -1.845 -0.177 1.756; H -2.610 1.013 0.598; H -0.713 2.581 0.921; H 1.455 1.718 1.767; H 0.617 0.251 2.465; N 0.567 -1.468 -1.086; H 0.632 -2.411 -0.722; H 0.844 -1.465 -2.055; C 0.145 1.248 -1.255; O 0.227 2.084 -2.044"}}, {"species": "CpH", "name": "cyclopentadiene", "formula": "C5H6", "smiles": "C1=CCC=C1", "spin": "singlet"}], "run_times": ["search over shapes, conformers and spins, with the learned potential OrbMol-v2, 4 runs (4 to 21 atoms): 11 to 235 s each on 4 vCPUs (AMD EPYC, Intel Xeon).", "PBE0-D3(BJ) relaxations and vibrations, in the DFT code, 2 runs (14 to 21 atoms): 608 to 911 s each on 8 vCPUs (AMD EPYC).", "single points in four functionals, with PBE0's charges and bond orders, in the DFT code, 2 runs (14 to 21 atoms): 213 to 222 s each on 8 vCPUs (AMD EPYC).", "PBE0-D3(BJ) relaxations and vibrations, in the DFT code, 2 runs (4 to 11 atoms): 7 to 23 s each on 4 vCPUs (AMD EPYC).", "single points in four functionals, with PBE0's charges and bond orders, in the DFT code, 2 runs (4 to 11 atoms): 15 to 40 s each on 4 vCPUs (AMD EPYC).", "PBE0 single points without and with spin–orbit coupling, in the DFT code, 2 runs (21 to 25 atoms): 21 to 29 s each on 8 vCPUs (AMD EPYC).", "CCSD(T) in a triple-zeta basis, and MP2 in a quadruple-zeta one, in the DFT code, 2 runs (21 to 25 atoms): 28 to 47 s each on one H200.", "PBE0 single points without and with spin–orbit coupling, in the DFT code, 3 runs (4 to 14 atoms): 3 to 20 s each on 4 vCPUs (AMD EPYC).", "CCSD(T) in a triple-zeta basis, and MP2 in a quadruple-zeta one, in the DFT code (4 atoms): 3 s on 4 vCPUs (AMD EPYC).", "CCSD(T) in a triple-zeta basis, and MP2 in a quadruple-zeta one, in the DFT code (14 atoms): 161 s on 16 vCPUs (AMD EPYC).", "CCSD(T) in a triple-zeta basis, and MP2 in a quadruple-zeta one, in the DFT code (11 atoms): 24 s on 8 vCPUs (AMD EPYC).", "search for the saddle point, with the learned potential OrbMol-v2 (25 atoms): 666 s on 4 vCPUs (AMD EPYC).", "PBE0-D3(BJ) saddle search and vibrations, in the DFT code (25 atoms): 192 s on 16 vCPUs (AMD EPYC).", "single points in four functionals, with PBE0's charges and bond orders, in the DFT code (25 atoms): 156 s on 16 vCPUs (AMD EPYC)."]}